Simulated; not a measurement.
{"formula": "Ba4Al3Ge", "space_group": "Pmm2", "property": "orbital make-up of the electronic states", "method": {"name": "r²SCAN, with Löwdin's projections of the states", "program": "our DFT code", "known_error": "In our tests on 61 crystals, our DFT code and VASP agreed within 0.05 eV on a centre and 1 point on a share nine times in ten, but another choice of orbitals often changes a share by 10 to 60% of itself, and typically moves a centre by 0.1 eV, or by 0.3 for an early metal's d and 0.7 for a metal's p."}, "notes": ["Our DFT code projects the states on free atoms' orbitals, made orthogonal by Löwdin's method, and our own script averages over energy, so counts and shares are approximate.", "A shell's centre is the mean energy of the middle 80% of its filled states, over all its element's atoms, and its marks are the means around their 10% and 90% points. Its count includes its share of the bonds, so a formally empty shell has one too.", "Energies are from the Fermi level, and states are counted down to −17 eV. A shell may have gaps between its marks, so its centre is a mean and needn't be a level. Weight in a distant band can pull a mark far out, and the centre too.", "Densities of states are of both spins, and are converged to about 5%, except beside narrow peaks and in dips. Those at the Fermi level are averaged over about 0.1 eV, so beside a steep edge they take in its tail.", "The rest of the states lies in shells that aren't named, such as most elements' outer s, or in no orbital, as between the atoms. Most metals' empty p shells aren't projected on, so their neighbours' counts and shares take in part of that weight.", "The empty d shell of Ba is projected on for the shares, and not for the counts.", "The d shell of Ba is wide enough to take in part of the neighbours' states, so its weight at the Fermi level can be too high.", "These states are calculated without spin–orbit coupling, which would split Ba 5p."], "caution": "The crystal's structure or ground state is in some doubt; see the notes after the results.", "structure": {"cell": {"a": 4.528, "b": 5.033, "c": 12.971}, "sites": [["Ba", "1a", 0, 0, 0], ["Ba", "1b", 0, 0.5, 0.4925], ["Ba", "1c", 0.5, 0, 0.2681], ["Ba", "1d", 0.5, 0.5, 0.7895], ["Al", "1a", 0, 0, 0.6967], ["Al", "1b", 0, 0.5, 0.1889], ["Al", "1c", 0.5, 0, 0.5849], ["Ge", "1d", 0.5, 0.5, 0.0736]], "relaxed_in": "r²SCAN", "starting_structure": "a calculated one from the Alexandria database"}, "values": {"filled_shells": {"Ba 5p": {"electrons_per_atom": 6.0, "centre_eV": -14.13, "lower_mark_eV": -14.4, "upper_mark_eV": -13.9}, "Al 3p": {"electrons_per_atom": 2.8, "centre_eV": -1.5, "lower_mark_eV": -6.1, "upper_mark_eV": -0.4}, "Ge 4s": {"electrons_per_atom": 1.6, "centre_eV": -7.89, "lower_mark_eV": -8.5, "upper_mark_eV": -4.7}, "Ge 4p": {"electrons_per_atom": 3.8, "centre_eV": -1.63, "lower_mark_eV": -4.4, "upper_mark_eV": -0.5}}, "states_at_the_fermi_level_per_eV_per_atom": 0.32, "mean_states_per_eV_per_atom_in_ranges_from_the_fermi_level": {"−1.5 to 0 eV": 0.77, "−0.3 to 0 eV": 0.44, "0 to 0.3 eV": 0.65, "0 to 1.5 eV": 0.82}, "shares_at_the_fermi_level_percent": {"Ba 5d": 48, "Al 3p": 37, "Ge 4p": 4, "the rest": 11}, "states_at_the_fermi_level_per_eV_per_atom_of_its_element": {"Ba 5d": 0.3, "Al 3p": 0.31, "Ge 4s": 0.004, "Ge 4p": 0.11}}, "ground_state": {"method": "r²SCAN", "program": "our DFT code", "energy_above_hull_meV_per_atom": 79, "magnetic_order": "antiferromagnetic"}, "notes_on_the_results": {"notes": ["Within 1.5 eV of the Fermi level the density of states, per eV and atom and averaged over about 0.1 eV, is highest (1.21) at +1.05 eV. It stays above half of that from +0.12 to +1.43 eV. Within 1.5 eV of the Fermi level it is lowest (0.29) at −0.05 eV.", "The remaining notes are on the crystal's structure and ground state.", "Only some starts reach its moments, and DFT often gives such a metal moments that the real one lacks, so this one's may not be real."]}, "run_times": {"this_property": ["Our DFT code, r²SCAN single point with density of states, 2 runs (16 atoms, 96 k-points, 525-point k-mesh for the density of states, spin-polarised): 6.1 to 6.9 min each on 16 vCPUs (AMD EPYC).", "Of these, the runs added for the analysis of the shells (methods run: r²SCAN) used 98 vCPU-minutes.", "Of these, the runs added for the analysis of the Fermi level (methods run: r²SCAN) used 1.8 vCPU-hours.", "A calculation may also rest on runs that weren't added for it."]}}